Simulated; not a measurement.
{"formula": "SrLaI2Br2", "space_group": "C2/c", "property": "Bader charges", "method": {"name": "r²SCAN+rVV10, with Bader's analysis of the density", "program": "our DFT code", "known_error": "In our tests on over 100 crystals, our DFT code's and VASP's mean charges of an element differed by 0.01 e in the median, and by about 0.3 e at most, in perchlorates, where our DFT code's match a calculation with all the electrons."}, "notes": ["A Bader charge is not an oxidation state: in a salt it's usually smaller, and in an alloy it also counts how the atoms share the space.", "Our own script averages the atoms' charges, and gives any maximum of the density on a bond between two like atoms of a non-metal or metalloid to those atoms.", "Electrons between the atoms, as in an electride, count as an atom's unless the density has a maximum there.", "The values leave out spin–orbit coupling."], "caution": "The crystal's structure or ground state is in some doubt; see the notes after the results.", "structure": {"cell": {"a": 9.943, "b": 14.482, "c": 7.191, "beta": 125.92}, "sites": [["Sr", "4e", 0, 0.1241, 0.25], ["La", "4e", 0, 0.5, 0.25], ["I", "8f", 0.1249, 0.3161, 0.6037], ["Br", "8f", 0.1948, 0.0552, 0.756]], "relaxed_in": "r²SCAN+rVV10", "starting_structure": "a calculated one, made by putting other elements into a structure from the Materials Project or the Crystallography Open Database and relaxing it with the learned potential PET-OMat"}, "values": {"mean_charges_e": {"Sr": 1.58, "La": 1.43, "I": -0.72, "Br": -0.78}, "mean_basin_volumes_Å3": {"Sr": 19.7, "La": 23.7, "I": 47.3, "Br": 35.6}}, "ground_state": {"method": "r²SCAN+rVV10", "program": "our DFT code", "energy_above_hull_meV_per_atom": 5, "magnetic_order": "none"}, "notes_on_the_results": {"notes": ["The remaining notes are on the crystal's structure and ground state.", "The ground state's bands, in r²SCAN+rVV10, touch or overlap only slightly, and that functional can close a real gap."]}, "run_times": {"this_property": ["Our DFT code, r²SCAN+rVV10 single point with Bader charges (12 atoms, 224 k-points): 28 s on 16 vCPUs (Intel Xeon)."]}}